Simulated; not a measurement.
{"formula": "C14H16S4", "space_group": "P-1", "property": "relaxed structure and formation energy", "method": {"name": "r²SCAN+rVV10", "program": "dft", "known_error": "On molecular and organic crystals with hydrogen in our tests, none with a Hubbard U, it put 14 formation energies 0.1 eV per atom below their measured enthalpies, and made volumes 5% too small, on average. Its competing phases and elements may have used any of our builds. Put on one zero, their energies agreed within 0.13 meV per atom in nine of ten, but about one magnetic run in fifty ended in another state."}, "notes": ["The hull is built from a list of measured and predicted phases of these elements, in the same method. Most of those were relaxed by a learned potential and then loosely by DFT, which in a few left the potential's cell as it was.", "The formation energy leaves out zero-point energy, which matters with so much hydrogen.", "The cohesive energy is relative to free atoms, and not to free molecules.", "An organic compound can lie far above the hull and still keep, since its bonds change only over high barriers.", "The groups are judged by their atoms' distances, and leave out bonds to metals.", "A label such as C1 counts that element's sites, in the structure's order.", "The formation energy is relative to graphite, H₂ molecules and orthorhombic S₈.", "Our list of phases has no other structure of this formula, so none was compared.", "In a crystal of molecules, the gap in r²SCAN+rVV10 was typically 35 to 45% narrower than by G₀W₀ in our tests."], "values": {"formation_energy_eV_per_atom": 0.005, "energy_above_hull_meV_per_atom": 156, "cohesive_energy_eV_per_atom": 4.63, "band_gap_eV": 2.18, "gap_is_direct": true, "least_direct_gap_eV": 2.18, "density_g_per_cm3": 1.56, "volume_Å3_per_atom": 9.76, "magnetic_order": "none", "covalent_groups_of_non_metals_per_formula_unit": {"C14H16S4": 1}, "dimensions_of_bonding": 0, "is_polar": false, "nearest_neighbours_Å": {"C–H": 1.09, "C–C": 1.34, "C–S": 1.74}, "neighbours": {"C1, C3, C4, C6, C9, C11, C12 and C13": "2 H at 1.09 to 1.10 Å (106 to 108° apart) and 2 C at 1.50 to 1.54 Å (C–C–C 103 to 104°)", "C2, C7, C8 and C14": "1 C at 1.34 to 1.35 Å and 2 S at 1.74 to 1.77 Å", "C5 and C10": "3 C (1 at 1.34 and 2 at 1.50 to 1.51 Å)", "H1, H2, H3, H4, H5, H6, H7, H8, H9, H10, H11, H12, H13, H14, H15 and H16": "1 C at 1.09 to 1.10 Å", "S1, S2, S3 and S4": "2 C at 1.74 to 1.77 Å (94° apart)"}, "lowest_mixture_of_other_formulas": [{"formula": "CH4", "space_group": "I-43m", "share_of_atoms": 0.588, "formation_energy_eV_per_atom": -0.258, "structure_is_from": "the Materials Project"}, {"formula": "C", "share_of_atoms": 0.294}, {"formula": "S", "share_of_atoms": 0.118}], "energy_above_that_mixture_meV_per_atom": 156}, "measured": ["Measured at 293 K: a = 5.216 Å, b = 10.608 Å, c = 13.666 Å, α = 107.87°, β = 96.14° and γ = 90.00° (Bando et al., Chemistry of Materials, 2008; COD 4001250). The relaxed volume is 7.2% smaller. In the measured cell, the relaxed fractional coordinates put every atom but H within 0.25 Å of its measured place, and every H within 0.53 Å. A measured place of H is often rough, above all where it was found with X-rays, which hardly see H and put it too near the atom that it is bonded to.", "Measured: volume 10.52 Å³/atom (293 K, diffraction)."], "structure": {"cell": {"a": 5.116, "b": 10.332, "c": 13.346, "alpha": 107.55, "beta": 98.89, "gamma": 89.58}, "sites": [["C", "2i", 0.0497, 0.2871, 0.1076], ["C", "2i", 0.0544, 0.9486, 0.516], ["C", "2i", 0.0462, 0.509, 0.2364], ["C", "2i", 0.0823, 0.4389, 0.1207], ["C", "2i", 0.1403, 0.5867, 0.7409], ["C", "2i", 0.1717, 0.7202, 0.8286], ["C", "2i", 0.2591, 0.5575, 0.6546], ["C", "2i", 0.2415, 0.9355, 0.3452], ["C", "2i", 0.3467, 0.9659, 0.1742], ["C", "2i", 0.3625, 0.8965, 0.2594], ["C", "2i", 0.4307, 0.2456, 0.8811], ["C", "2i", 0.4435, 0.1026, 0.8929], ["C", "2i", 0.459, 0.2217, 0.7641], ["C", "2i", 0.4443, 0.4367, 0.4837], ["H", "2i", -0.0749, 0.4677, 0.0669], ["H", "2i", 0.0279, 0.3884, 0.7506], ["H", "2i", -0.0052, 0.776, 0.9754], ["H", "2i", 0.1614, 0.8083, 0.799], ["H", "2i", 0.149, 0.9494, 0.1255], ["H", "2i", 0.2318, 0.2523, 0.1438], ["H", "2i", 0.2356, 0.52, 0.2903], ["H", "2i", 0.2488, 0.2956, 0.9014], ["H", "2i", 0.2525, 0.0484, 0.8581], ["H", "2i", 0.2653, 0.1936, 0.713], ["H", "2i", 0.2721, 0.4666, 0.103], ["H", "2i", 0.3659, 0.7276, 0.8788], ["H", "2i", 0.3817, 0.076, 0.2075], ["H", "2i", 0.4019, 0.6902, 0.0669], ["H", "2i", 0.4647, 0.6889, 0.2517], ["H", "2i", 0.5117, 0.8979, 0.0246], ["S", "2i", 0.0389, 0.0781, 0.3714], ["S", "2i", 0.2195, 0.3965, 0.5563], ["S", "2i", 0.2785, 0.85, 0.4431], ["S", "2i", 0.4636, 0.678, 0.6291]], "relaxed_in": "r²SCAN+rVV10", "before_relaxation": {"source": "a measured one from the Crystallography Open Database", "space_group": "P-1", "cell": {"a": 5.216, "b": 10.608, "c": 13.666, "alpha": 107.87, "beta": 96.14, "gamma": 90}, "sites": [["C", "2i", 0.049, 0.2946, 0.1098], ["C", "2i", 0.0499, 0.9497, 0.5143], ["C", "2i", 0.0552, 0.508, 0.2395], ["C", "2i", 0.109, 0.4359, 0.1295], ["C", "2i", 0.1195, 0.5868, 0.7343], ["C", "2i", 0.1322, 0.7204, 0.8171], ["C", "2i", 0.2462, 0.5579, 0.6502], ["C", "2i", 0.2529, 0.9388, 0.3495], ["C", "2i", 0.3683, 0.9673, 0.1818], ["C", "2i", 0.3809, 0.901, 0.2654], ["C", "2i", 0.399, 0.2342, 0.8708], ["C", "2i", 0.4401, 0.1054, 0.8898], ["C", "2i", 0.4447, 0.2149, 0.7595], ["C", "2i", 0.4499, 0.4382, 0.4853], ["H", "2i", 0.0037, 0.4701, 0.0823], ["H", "2i", 0.0264, 0.4095, 0.7561], ["H", "2i", 0.0267, 0.7434, 0.9606], ["H", "2i", 0.0814, 0.7891, 0.788], ["H", "2i", 0.1985, 0.9569, 0.145], ["H", "2i", 0.2051, 0.2498, 0.1186], ["H", "2i", 0.2123, 0.5276, 0.2858], ["H", "2i", 0.2314, 0.2643, 0.8838], ["H", "2i", 0.2814, 0.054, 0.874], ["H", "2i", 0.2835, 0.1954, 0.715], ["H", "2i", 0.2862, 0.4507, 0.122], ["H", "2i", 0.3045, 0.7419, 0.8513], ["H", "2i", 0.413, 0.0591, 0.2095], ["H", "2i", 0.4772, 0.6998, 0.0833], ["H", "2i", 0.4774, 0.708, 0.249], ["H", "2i", 0.4949, 0.8839, 0.0401], ["S", "2i", 0.0547, 0.0778, 0.3761], ["S", "2i", 0.2229, 0.3987, 0.5572], ["S", "2i", 0.2766, 0.8533, 0.443], ["S", "2i", 0.4452, 0.6758, 0.6234]]}}, "notes_on_the_results": {"notes": ["DFT reaches this structure both by itself and after a learned potential has taken the relaxation's first steps. No distortion of lower symmetry was looked for, except any that an order of spins or orbitals brings, so the crystal may be unstable against one.", "Its volume ends 7% smaller than in the measured structure from which it began. The calculation leaves out thermal and zero-point expansion.", "The strongest bonds, judged by their lengths, form separate C₁₄H₁₆S₄ groups, and the shortest contact between those is H–H at 2.10 Å. Between atoms other than H it is S–S at 3.48 Å.", "No moments survive from a start with parallel spins.", "The band gap is direct, at Γ."]}, "run_times": {"relaxation_and_ground_state": ["The learned potential PET-MAD, first guess at the structure, which DFT may not use (68 atoms): 50 s on 4 vCPUs (AMD EPYC).", "r²SCAN+rVV10 single point, 2 runs (68 atoms, 16 k-points, spin-polarised): 11 to 13 s each on 16 vCPUs (AMD EPYC).", "r²SCAN+rVV10 relaxation, 3 runs (68 atoms): from 16 s (12 k-points, 8 steps) to 43 s (72 k-points, 2 steps) on 16 vCPUs, summing to 94 s.", "r²SCAN+rVV10 single point with band energies, 2 runs (68 atoms, 16 k-points): 7 s (bands at 7 k-points) and 21 s (bands at 85 k-points) on 16 vCPUs (AMD EPYC).", "Together these used 42 vCPU-minutes."]}}